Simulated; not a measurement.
{"formula": "BaRh3Ga2", "space_group": "P6/mmm", "property": "orbital make-up of the electronic states", "method": {"name": "r²SCAN, with Löwdin's projections of the states", "program": "our DFT code", "known_error": "In our tests on 61 crystals, our DFT code and VASP agreed within 0.05 eV on a centre and 1 point on a share nine times in ten, but another choice of orbitals often changes a share by 10 to 60% of itself, and typically moves a centre by 0.1 eV, or by 0.3 for an early metal's d and 0.7 for a metal's p."}, "notes": ["Our DFT code projects the states on free atoms' orbitals, made orthogonal by Löwdin's method, and our own script averages over energy, so counts and shares are approximate.", "A shell's centre is the mean energy of the middle 80% of its filled states, over all its element's atoms, and its marks are the means around their 10% and 90% points. Its count includes its share of the bonds, so a formally empty shell has one too.", "Energies are from the Fermi level, and states are counted down to −12 eV, or −17 for Ba 5p, Ga 4s and Ga 4p. A shell may have gaps between its marks, so its centre is a mean and needn't be a level. Weight in a distant band can pull a mark far out, and the centre too.", "Densities of states are of both spins, and are converged to about 5%, except beside narrow peaks and in dips. Those at the Fermi level are averaged over about 0.1 eV, so beside a steep edge they take in its tail.", "The rest of the states lies in shells that aren't named, such as most elements' outer s, or in no orbital, as between the atoms. Most metals' empty p shells aren't projected on, so their neighbours' counts and shares take in part of that weight.", "The empty d shell of Ba is projected on for the shares, and not for the counts.", "The d shell of Ba is wide enough to take in part of the neighbours' states, so its weight at the Fermi level can be too high.", "These states are calculated without spin–orbit coupling, which would split Ba 5p."], "structure": {"cell": {"a": 5.811, "c": 3.755}, "sites": [["Ba", "1a", 0, 0, 0], ["Rh", "3g", 0.5, 0, 0.5], ["Ga", "2c", "1/3", "2/3", 0]], "relaxed_in": "r²SCAN", "starting_structure": "a calculated one from the Alexandria database"}, "values": {"filled_shells": {"Ba 5p": {"electrons_per_atom": 5.9, "centre_eV": -12.96, "lower_mark_eV": -13.3, "upper_mark_eV": -11.3}, "Rh 4d": {"electrons_per_atom": 8.5, "centre_eV": -1.99, "lower_mark_eV": -3.9, "upper_mark_eV": -0.7}, "Ga 4s": {"electrons_per_atom": 1.2, "centre_eV": -6.78, "lower_mark_eV": -8.2, "upper_mark_eV": -3.2}, "Ga 4p": {"electrons_per_atom": 2.1, "centre_eV": -3.08, "lower_mark_eV": -6.7, "upper_mark_eV": -1.0}}, "states_at_the_fermi_level_per_eV_per_atom": 0.39, "mean_states_per_eV_per_atom_in_ranges_from_the_fermi_level": {"−1.5 to 0 eV": 1.23, "−0.3 to 0 eV": 0.47, "0 to 0.3 eV": 0.39, "0 to 1.5 eV": 0.34}, "shares_at_the_fermi_level_percent": {"Rh 4d": 58, "Ga 4p": 21, "Ba 5d": 8, "Ga 4s": 3, "the rest": 9}, "states_at_the_fermi_level_per_eV_per_atom_of_its_element": {"Ba 5d": 0.18, "Rh 4d": 0.45, "Ga 4s": 0.04, "Ga 4p": 0.24}}, "ground_state": {"method": "r²SCAN", "program": "our DFT code", "energy_above_hull_meV_per_atom": 0, "magnetic_order": "none"}, "notes_on_the_results": {"notes": ["Within 1.5 eV of the Fermi level the density of states, per eV and atom and averaged over about 0.1 eV, is highest (1.95) at −1.05 eV. It stays above half of that from −2.98 to −0.58 eV, which reaches beyond those 1.5 eV. Within 1.5 eV of the Fermi level it is lowest (0.23) at +0.90 eV."]}, "run_times": {"this_property": ["Our DFT code, r²SCAN single point with density of states, 2 runs (6 atoms, 490 k-points, 3,042-point k-mesh for the density of states): 29 to 33 s each on 4 vCPUs (AMD EPYC).", "Of these, the runs added for the analysis of the shells (methods run: r²SCAN) used 1.9 vCPU-minutes.", "Of these, the runs added for the analysis of the Fermi level (methods run: r²SCAN) used 2.2 vCPU-minutes.", "A calculation may also rest on runs that weren't added for it."]}}